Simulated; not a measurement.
{"formula": "Ca6AsP2I3", "space_group": "C2/m", "property": "band gap", "method": {"name": "HSE06, without phonons or spin–orbit coupling, but for the values that name the coupling", "program": "dft", "known_error": "In our tests on 150 semiconductors to which it gave 1 to 4 eV, HSE06 missed the measured gap by 0.3 eV on average, and was up to about 1 eV too narrow in ionic ones."}, "notes": ["The change that spin–orbit coupling makes to the gap is from HSE06 made self-consistent with it.", "In our tests on 16 gaps under 4 eV, HSE06 with the coupling was 0.2 eV narrower than measured on average, and it can be 1 eV narrower in an ionic crystal.", "Coordinates of k are in the reciprocal axes of the conventional cell."], "structure": {"cell": {"a": 7.461, "b": 12.923, "c": 7.781, "beta": 108.64}, "sites": [["Ca", "4i", 0.2743, 0, 0.8079], ["Ca", "8j", 0.2332, 0.1691, 0.1922], ["As", "2a", 0, 0, 0], ["P", "4g", 0, 0.3334, 0], ["I", "2d", 0, 0.5, 0.5], ["I", "4h", 0, 0.1664, 0.5]], "relaxed_in": "r²SCAN+rVV10", "starting_structure": "a calculated one from the Alexandria database"}, "values": {"band_gap_eV": 2.29, "gap_type": "indirect", "valence_top_at": "Γ", "conduction_bottom_at": "zone-boundary point k = (0.5, 0.5, −0.5)", "least_direct_gap_eV": 2.62, "least_direct_gap_at": "zone-boundary point k = (0, 1, 0)", "band_gap_with_spin_orbit_eV": 2.23, "least_direct_gap_with_spin_orbit_eV": 2.59}, "ground_state": {"method": "r²SCAN+rVV10", "program": "dft", "energy_above_hull_meV_per_atom": 0, "band_gap_eV": 1.86, "band_gap_with_spin_orbit_eV": 1.8, "magnetic_order": "none"}, "run_times": {"this_property": ["HSE06 single point with band energies, 2 runs (12 atoms): 18 s (18 k-points, bands at 2 k-points) and 24 s (3×3×3 k-mesh, bands at 6 k-points) on 16 vCPUs (Intel Xeon).", "HSE06+SOC single point with band energies (12 atoms, 18 k-points, bands at 2 k-points): 57 s on 32 vCPUs (Intel Xeon).", "Together these used 42 vCPU-minutes."]}}